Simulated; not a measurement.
{"formula": "CaPdAu11", "space_group": "C2/m", "property": "Bader charges", "method": {"name": "r²SCAN, with Bader's analysis of the density", "program": "our DFT code", "known_error": "In our tests on over 100 crystals, our DFT code's and VASP's mean charges of an element differed by 0.01 e in the median, and by about 0.3 e at most, in perchlorates, where our DFT code's match a calculation with all the electrons."}, "notes": ["Sites are numbered by element in the order of the structure's list, and are given only where an element's atoms differ by 0.05 e or more.", "A Bader charge is not an oxidation state: in a salt it's usually smaller, and in an alloy it also counts how the atoms share the space.", "Our own script averages the atoms' charges, and gives any maximum of the density on a bond between two like atoms of a non-metal or metalloid to those atoms.", "Electrons between the atoms, as in an electride, count as an atom's unless the density has a maximum there.", "The values leave out spin–orbit coupling."], "structure": {"cell": {"a": 5.689, "b": 13.261, "c": 7.07, "beta": 112.57}, "sites": [["Ca", "2a", 0, 0, 0], ["Pd", "2c", 0, 0, 0.5], ["Au", "2d", 0, 0.5, 0.5], ["Au", "4e", 0.25, 0.25, 0], ["Au", "8j", 0.1115, 0.3926, 0.2172], ["Au", "8j", 0.16, 0.1702, 0.3479]], "relaxed_in": "r²SCAN", "starting_structure": "a calculated one from the Alexandria database"}, "values": {"mean_charges_e": {"Ca": 1.55, "Pd": 0.0, "Au": -0.14}, "charges_of_unlike_sites_e": {"Au1": -0.13, "Au2": -0.1, "Au3": -0.17, "Au4": -0.14}, "mean_basin_volumes_Å3": {"Ca": 14.2, "Pd": 15.8, "Au": 19.7}}, "ground_state": {"method": "r²SCAN", "program": "our DFT code", "energy_above_hull_meV_per_atom": 28, "magnetic_order": "none"}, "run_times": {"this_property": ["Our DFT code, r²SCAN single point with Bader charges (13 atoms, 420 k-points): 34 s on 16 vCPUs (Intel Xeon)."]}}